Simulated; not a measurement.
{"formula": "CdCoSnO4", "space_group": "Imma", "property": "a calculation that gave no result", "of": {"calculation": "magnetocrystalline anisotropy", "settings": {"functional": "r2SCAN", "self-consistent": false}}, "method": {"name": "magnetocrystalline anisotropy, for the crystal as relaxed in r²SCAN+U (U = 2.3 eV on Co)", "program": "dft"}, "notes": ["The remaining notes are on the crystal's structure and ground state.", "In our tests on oxides, the gap in r²SCAN with a U missed measured ones by 0.5 eV on average, and was about as often too wide as too narrow.", "r²SCAN+U can choose the wrong magnetic order, or give one to a crystal that really has none."], "structure": {"cell": {"a": 6.206, "b": 6.37, "c": 9.064}, "sites": [["Cd", "4e", 0, 0.25, 0.6405], ["Co", "4c", 0.25, 0.25, 0.25], ["Sn", "4a", 0, 0, 0], ["O", "8h", 0, 0.0301, 0.2243], ["O", "8i", 0.2206, 0.25, 0.0069]], "relaxed_in": "r²SCAN+U (U = 2.3 eV on Co)", "starting_structure": "a calculated one from the Alexandria database"}, "ground_state": {"method": "r²SCAN+U", "program": "dft", "energy_above_hull_meV_per_atom": 0, "magnetic_order": "antiferromagnetic"}, "notes_on_the_results": {"notes": ["The anisotropy is not settled, since the spins' response to spin–orbit coupling comes out unstable. An unstable response may be the method's fault, or the calculated collinear order may be no minimum."]}, "run_times": {"this_calculation": ["r²SCAN single point with force-theorem magnetic anisotropy, stopped by an error, 3 runs (28 atoms, 54 k-points, spin-polarised): 33 s to 3.5 min each on 16 vCPUs, summing to 4.6 min."]}}